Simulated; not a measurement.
{"formula": "Bi2O2(SeO3)", "space_group": "Aem2", "property": "relaxed structure and ground state", "method": {"name": "PBE0", "program": "dft", "in_general": "The crystal is relaxed with density functional theory in a plane-wave PAW code, using PBE0, a hybrid functional with a quarter of exact exchange, with spin. DFT starts from a learned potential's guess (PET-MAD or PET-OMat) where that lies near the starting structure, and from the starting structure too where the guess goes far. A few collinear magnetic orders are tried wherever a moment survives, and the relaxation keeps the starting symmetry unless such an order lowers it. All this is at 0 K, for perfectly ordered crystals, without zero-point energy, spin–orbit coupling, a Hubbard U or long-range dispersion forces. Here r²SCAN relaxes each crystal first and searches its magnetic orders. PBE0 then relaxes it again on a coarser k-mesh, and its energy is corrected to the usual mesh by the change that r²SCAN shows between the two. In HSE06, where we tested it, that leaves an error of about 2 meV per atom in an insulator, and up to 20 in a metal. Where both functionals give a crystal no moments and a gap of over 0.15 eV, and r²SCAN shows that the coarser mesh displaces its structure, that is corrected in the same way.", "caveats": ["Here k is in the reciprocal axes of the conventional cell. PBE0 is meant for wide gaps. In our tests, those that it put under 5 eV were 0.5 eV too wide on average, though ZnO's and AgCl's were a little too narrow.", "Spin–orbit coupling, which is left out, may narrow this gap. In our tests on 266 insulators with bismuth, pooled over methods from PBE and r²SCAN to hybrids and G₀W₀, it took 0.45 eV off the gap in the median, and up to 1.7."]}, "values": {"volume_Å3_per_atom": 16.49, "density_g_per_cm3": 7.26, "formation_energy_eV_per_atom": -1.079, "band_gap_eV": 4.93, "least_direct_gap_eV": 5.12, "magnetic_order": "none"}, "structure": {"cell": {"a": 11.652, "b": 16.47, "c": 5.498}, "sites": [["Bi", "4c", 0.1199, 0.25, 0], ["Bi", "4c", 0.3707, 0.25, 0.4604], ["Bi", "8d", 0.1066, 0.0851, 0.4524], ["Se", "8d", 0.3537, 0.0895, 0.9569], ["O", "4a", 0, 0, 0.2502], ["O", "4c", 0.2024, 0.25, 0.351], ["O", "8d", 0.0161, 0.1602, 0.1783], ["O", "8d", 0.2322, 0.0559, 0.089], ["O", "8d", 0.2959, 0.1567, 0.7547], ["O", "8d", 0.4136, 0.151, 0.1695]], "relaxed_in": "PBE0", "starting_structure": "a measured one from the Crystallography Open Database", "before_relaxation": {"space_group": "Aem2", "cell": {"a": 11.425, "b": 16.244, "c": 5.487}, "sites": [["Bi", "4c", 0.1211, 0.25, 0], ["Bi", "4c", 0.3767, 0.25, 0.4642], ["Bi", "8d", 0.1106, 0.0854, 0.4611], ["Se", "8d", 0.3582, 0.0867, 0.9544], ["O", "4a", 0, 0, 0.2511], ["O", "4c", 0.2027, 0.25, 0.3631], ["O", "8d", 0.0123, 0.1619, 0.1891], ["O", "8d", 0.2312, 0.0565, 0.0801], ["O", "8d", 0.3046, 0.155, 0.7471], ["O", "8d", 0.4191, 0.1487, 0.1661]]}}, "measured": ["Measured at an unlisted temperature: a = 11.425 Å, b = 16.244 Å and c = 5.487 Å (Rademacher et al., Zeitschrift für Kristallographie - New Crystal Structures 216, 29, 2001; COD 8100904). The relaxed volume is 3.6% larger. In the measured cell, the relaxed fractional coordinates put every atom within 0.12 Å of its measured place."], "notes_on_the_results": {"notes": ["Relaxed Bi₂O₂(SeO₃): space group Aem2, 32 atoms in the primitive cell, 16.49 Å³ per atom, 7.26 g/cm³", "Neighbours: Bi1 has 7 O (3 at 2.15 to 2.16 and 4 at 2.80 to 2.90 Å) [BiO₃ trigonal pyramid]. Bi2 has 5 O (1 at 2.05, 2 at 2.34 and 2 at 2.40 Å). Bi3 has 8 O (5 at 2.18 to 2.52 and 3 at 2.85 to 3.00 Å). Se has 3 O (1 at 1.68, 1 at 1.70 and 1 at 1.71 Å) [SeO₃ trigonal pyramid]. O1 has 4 Bi (2 at 2.18 and 2 at 2.49 Å, the nearest two 119° apart). O2 has 4 Bi (1 at 2.05, 1 at 2.16 and 2 at 2.99 Å, the nearest two 134° apart). O3 has 4 Bi (3 at 2.15 to 2.26 and 1 at 2.80 Å). O4 has 1 Se at 1.68 Å and 2 Bi at 2.52 and 2.85 Å. O5 has 1 Se at 1.71 Å and 3 Bi (1 at 2.40, 1 at 2.90 and 1 at 3.00 Å). O6 has 1 Se at 1.70 Å and 1 Bi at 2.34 Å (Se–O–Bi 143°). The shortest Bi–Bi distance is 3.69 Å.", "The strongest bonds, judged by their lengths, form layers, and the shortest contact between those is Bi–O at 3.21 Å.", "Formation energy: −1.079 eV per atom, from rhombohedral Bi (space group R-3m), trigonal Se (space group P3_121) and O₂ molecules.", "Magnetism: no moments.", "r²SCAN had relaxed the crystal to 16.19 Å³ per atom.", "Band gap (PBE0): 4.93 eV, indirect, from a point near k = (0.5, 1, 0.17) to the zone-boundary point k = (0.5, 0, 0). The least direct gap is 5.12 eV, at the zone-boundary point k = (0.5, 1, 0). Spin–orbit coupling, which is left out, may narrow this gap. In our tests on 266 insulators with bismuth, pooled over methods from PBE and r²SCAN to hybrids and G₀W₀, it took 0.45 eV off the gap in the median, and up to 1.7. On this structure r²SCAN's gap is 3.52 eV, and its least direct gap is 3.68 eV. Here k is in the reciprocal axes of the conventional cell. PBE0 is meant for wide gaps. In our tests, those that it put under 5 eV were 0.5 eV too wide on average, though ZnO's and AgCl's were a little too narrow."]}, "run_times": {"this_calculation": ["The learned potential PET-MAD, first guess at the structure, which DFT may not use (32 atoms): 16 s on 4 vCPUs (AMD EPYC).", "r²SCAN single point, 2 runs (32 atoms): 12 s (6 k-points) and 52 s (16 k-points, spin-polarised) on 4 vCPUs (AMD EPYC).", "r²SCAN single point (32 atoms, 80 k-points): 51 s on 16 vCPUs (Intel Xeon).", "r²SCAN relaxation, 2 runs (32 atoms): 30 s (16 k-points, 8 steps) and 52 s (96 k-points, 2 steps) on 16 vCPUs (Intel Xeon).", "PBE0 relaxation (32 atoms, 6 k-points, 10 steps): 4.5 min on 16 vCPUs (AMD EPYC).", "r²SCAN single point with band energies, 2 runs (32 atoms, 24 k-points): 35 s (bands at 19 k-points) and 58 s (bands at 29 k-points) on 16 vCPUs (Intel Xeon).", "PBE0 single point with band energies (32 atoms, 12 k-points, bands at 4 k-points): 69 s on 16 vCPUs (AMD EPYC).", "Together these used 2.6 vCPU-hours."]}}